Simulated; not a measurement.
{"formula": "SrCaSi", "space_group": "P4/nmm", "property": "band gap under pressure", "method": {"name": "r²SCAN, from cells of slightly less and more volume with the shape and atoms relaxed, at 0 K", "program": "dft", "known_error": "In our tests of r²SCAN on nine mostly stiff crystals without moments, the gap's dE/d ln V was on average 1.0 eV from the measured one and its dE/dP 7 meV per GPa, though a soft crystal's error per GPa can be many times that."}, "caution": "Some of these results are doubtful; see the notes after them.", "values": {"gap_slope_with_pressure_meV_per_GPa": -23.0, "gap_slope_with_log_volume_eV": 0.79, "least_direct_gap_slope_with_log_volume_eV": 2.05, "hydrostatic_bulk_modulus_GPa": 34.4}, "structure": {"origin_choice": 2, "cell": {"a": 4.928, "c": 7.738}, "sites": [["Sr", "2c", 0.25, 0.25, 0.3659], ["Ca", "2a", 0.75, 0.25, 0], ["Si", "2c", 0.25, 0.25, 0.772]], "relaxed_in": "r²SCAN", "starting_structure": "a calculated one from the Alexandria database"}, "ground_state": {"method": "r²SCAN", "program": "dft", "energy_above_hull_meV_per_atom": 52, "band_gap_eV": 0.64, "magnetic_order": "none"}, "notes_on_the_results": {"notes": ["With 2% less and more volume (steps of 0.02 in ln V), and the shape and atoms relaxed, the pressure changes by +0.71 and −0.66 GPa, which is a bulk modulus of 34.4 GPa. Each 1% of volume changes a by 0.40% and c by 0.21%.", "The r²SCAN gap changes by −16 meV when squeezed and by +16 meV when stretched, so dE/d ln V is 0.79 eV and dE/dP is −23.0 meV per GPa.", "The least direct gap changes by −42 meV when squeezed and by +40 meV when stretched, so its dE/d ln V is 2.05 eV and its dE/dP is −59.7 meV per GPa.", "A slope of under 1 eV in the volume is within the method's error, so even its sign is unsure.", "The remaining notes are on the crystal's structure and ground state.", "The crystal lies 52 meV per atom above another structure of this formula, a measured one (COD 1528697) in space group Pnma.", "At its size, the gap in r²SCAN is typically 20 to 40% too narrow, by our tests, and can be under half the real one."]}, "run_times": {"this_property": ["r²SCAN relaxation in a fixed cell, 5 runs (6 atoms, 192 k-points): from 16 s (1 step) to 31 s (4 steps) on 4 vCPUs (Intel Xeon), summing to 1.9 min.", "r²SCAN single point with band energies, 3 runs (6 atoms, 128 k-points): from 9 s (bands at 34 k-points) to 19 s (bands at 29 k-points) on 4 vCPUs (Intel Xeon), summing to 47 s.", "Together these used 11 vCPU-minutes."]}}